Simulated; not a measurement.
{"formula": "Zr2Ni", "space_group": "I4/mcm", "property": "the elastic constants, and the bulk, shear and Young's moduli", "method": {"name": "small strains, starting from the crystal as relaxed in revPBE", "program": "our DFT code", "run_in": "revPBE", "as_run": ["Our DFT code strained the relaxed crystal, in revPBE."], "in_general": "The cell is strained slightly along each independent direction, its atoms are relaxed, and the elastic constants are read from the stresses, in the ground state's own method and magnetic order. The moduli are Hill's means for a dense polycrystal at 0 K. They say how a perfect crystal gives at first, and nothing of when it yields or breaks. Our DFT code, VASP or ABINIT gives the forces and stresses, and our own scripts fit the constants to them. Outside our DFT code they also relax the atoms, and they correct VASP's stress for its cutoff."}, "notes": ["Our DFT code strained the relaxed crystal, in revPBE."], "caution": "Some of these results are doubtful; see the notes after them.", "structure": {"cell": {"a": 6.537, "c": 5.276}, "sites": [["Zr", "8h", 0.1635, 0.6635, 0], ["Ni", "4a", 0, 0, 0.25]], "relaxed_in": "revPBE", "starting_structure": "a measured one from the Crystallography Open Database"}, "values": {"bulk_modulus_in_GPa": 114, "shear_modulus_in_GPa": 18, "Young's_modulus_in_GPa": 52}, "notes_on_the_results": {"notes": ["Elastic constants in GPa (atoms relaxed under strains of about 2%, x along a and y in the plane of a and b): C₁₁ = 152, C₁₂ = 120, C₁₃ = 84.2, C₃₃ = 151, C₄₄ = 21.8, C₆₆ = 6.6.", "A polycrystal, by Hill's mean: bulk modulus 114 GPa, shear modulus 18.2 GPa, Young's modulus 51.8 GPa, Poisson's ratio 0.42. The crystal is so anisotropic that the mean is only a rough guide, since Reuss's and Voigt's bounds put the shear modulus between 15.1 and 21.2 GPa."]}, "run_times": {"this_calculation": ["Our DFT code, revPBE relaxation in a fixed cell for the elastic constants, 4 runs (6 atoms, 13×13×13 k-mesh): from 16 s (4 steps) to 56 s (5 steps) on 16 vCPUs (AMD EPYC), summing to 2.4 min."]}}